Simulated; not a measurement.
{"material": "amorphous GeTe₆", "nominal_atomic_percent": {"Ge": 14.29, "Te": 85.71}, "how_its_cells_were_made": "A learned potential (a NEP) cooled 6 melts of about 98 atoms (starting temperature 1200 K) at 0.7 K/ps, under 0.3 GPa, and another, PET-MAD, annealed them. VASP, in r²SCAN+rVV10 without spin, then relaxed each glass's atoms and volume at 0 K. The melts were cooled under a load, which was chosen to bring six trial glasses near their measured densities. So fast a quench leaves more disorder than a real glass has, and the composition may really crystallise or unmix.", "cell": "Number 2 of 6. One cell's values scatter about the glass's.", "atoms_in_the_cell": {"Ge": 14, "Te": 84}, "structure": {"method": "A learned potential's quench, last relaxed in r²SCAN+rVV10 by our DFT code.", "cubic_cell_side_angstrom": 15.224, "positions_angstrom": {"Ge": [[0.91, 4.23, 2.89], [9.82, 10.46, 10.16], [3.27, 8.41, 9.03], [12.47, 7.75, 9.57], [8.65, 7.93, 7.86], [10.85, 14.82, 8.67], [2.06, 10.98, 3.19], [13.68, 11.77, 4.66], [3.15, 1.38, 4.22], [4.13, 11.7, 9.69], [7.04, 14.25, 11.57], [4.79, 4.59, 3.45], [2.96, 0.08, 8.76], [7.73, 1.04, 4.96]], "Te": [[14.83, 9.42, 1.51], [13.82, 3.65, 14.45], [9.15, 8.47, 1.81], [14.59, 9.52, 9.25], [6.13, 11.83, 0.56], [5.25, 7.25, 6.33], [9.62, 13.95, 12.03], [4.47, 9.86, 7.23], [5.97, 3.12, 13.18], [4.54, 14.56, 2.9], [13.11, 0.04, 0.45], [5.74, 12.04, 11.82], [12.94, 12.49, 7.03], [6.63, 4.49, 5.3], [2.92, 5.8, 11.54], [14.0, 6.01, 12.9], [1.14, 0.67, 7.04], [7.69, 1.87, 2.44], [0.04, 12.96, 13.2], [12.62, 3.95, 9.37], [4.57, 6.16, 9.29], [9.98, 1.62, 10.11], [9.19, 11.99, 6.16], [4.2, 12.17, 4.35], [9.03, 12.78, 8.81], [12.49, 1.39, 11.52], [14.96, 4.75, 10.6], [0.94, 7.68, 7.93], [1.61, 12.89, 6.97], [13.89, 1.06, 4.27], [10.92, 9.32, 7.93], [2.8, 11.22, 0.52], [10.77, 5.94, 4.73], [8.78, 6.57, 11.26], [6.09, 10.5, 2.96], [4.6, 6.02, 13.73], [12.62, 12.55, 0.67], [0.56, 13.09, 3.76], [11.55, 12.26, 3.18], [7.72, 8.18, 5.41], [14.16, 9.11, 4.63], [13.79, 5.07, 3.6], [12.76, 6.06, 7.45], [10.75, 8.71, 4.37], [7.48, 13.65, 4.71], [9.73, 2.27, 6.1], [1.79, 13.17, 9.8], [1.6, 3.36, 8.26], [11.36, 9.05, 14.91], [7.41, 9.29, 9.71], [9.63, 5.64, 2.09], [2.18, 13.85, 15.04], [10.11, 4.42, 12.52], [10.42, 2.41, 2.64], [8.26, 8.23, 14.18], [13.15, 7.32, 0.91], [3.37, 0.32, 12.68], [12.98, 12.03, 11.18], [2.85, 7.56, 1.89], [5.16, 14.26, 7.78], [1.62, 9.27, 5.43], [4.37, 2.48, 1.98], [0.82, 1.59, 2.52], [2.58, 4.76, 4.84], [10.75, 1.36, 0.05], [8.24, 3.92, 14.49], [5.55, 8.64, 13.98], [6.11, 0.32, 13.71], [11.39, 15.1, 6.14], [0.38, 0.55, 12.12], [2.91, 9.77, 11.16], [0.36, 9.97, 13.94], [5.45, 6.58, 1.91], [13.31, 14.52, 9.68], [9.31, 11.4, 13.19], [13.19, 9.26, 12.59], [6.68, 0.63, 9.51], [1.06, 2.56, 13.96], [1.39, 5.55, 0.66], [8.86, 12.43, 0.51], [8.77, 5.46, 8.63], [13.91, 3.41, 5.82], [5.64, 2.06, 6.26], [3.53, 2.36, 9.97]]}}, "density": {"method": "The volume that VASP's r²SCAN+rVV10 gave after the learned potential's quench.", "known_error": "It was about 4% under the measured density in 32 chalcogenide glasses and films.", "g_per_cm3": 5.52}, "thermal_conductivity": {"method": "Calculated by the harmonic theory of Allen and Feldman, in r²SCAN+rVV10 without spin, by our plane-wave PAW DFT code. That relaxed the cell's atoms again at its volume, to 0.003 eV/Å, and found its force constants by perturbation theory, at 300 eV and Γ. They were interpolated to 4×4×4 wavevectors. The long-ranged forces of the Born charges are left out in this cell, where the filled and empty levels at that k-point, which may be a defect's, lie within 0.5 eV, and the levels there are smeared by 0.05 eV. A mode's diffusivity sums its couplings to the others by the heat flux, and we gave that sum's delta function a Gaussian's standard deviation of 0.26 meV, which is four spacings of the lower half of the modes. The modes have Bose–Einstein statistics, and the structure is frozen at every temperature. Anharmonicity, the long free paths of sound waves, any electrons' heat and a film's interfaces are left out.", "known_error": "It usually reads low, and it failed its check on changes. For about 35 chalcogenide glasses and films at room temperature, it gave a median of about 0.75 of the measured value, and 0.6 to 1.15 for eight in ten. Most bulk selenides read about 0.7, as did Ge₂Sb₂Te₅, the best-measured film, while one laboratory's films and two Te-rich glasses mostly read high. It followed the changes among bulk Ge–Ga–Se glasses, but among like tellurides it did worse than assuming none. Other temperatures are unchecked, and many such glasses soften or crystallise below 600 K.", "cautions": ["Some of these results are doubtful; see the notes after them."], "at_300_k_w_per_m_k": 0.128, "along_x_y_and_z_at_300_k_w_per_m_k": [0.133, 0.123, 0.128], "by_temperature_w_per_m_k": {"100 K": 0.122, "150 K": 0.126, "200 K": 0.127, "250 K": 0.128, "300 K": 0.128, "400 K": 0.129, "500 K": 0.129, "600 K": 0.129}, "notes_on_the_results": {"cautions": ["In this cell, some interpolated modes away from Γ are imaginary, and are left out."]}}, "run_times": ["r²SCAN+rVV10 relaxation, perturbation theory and Allen–Feldman sums in our DFT code (98 atoms): 2,908 s on 16 vCPUs (AMD EPYC)."]}